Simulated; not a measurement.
{"formula": "BaAg2GeSe3S", "space_group": "Cm", "property": "infrared spectrum", "method": {"name": "r²SCAN+rVV10, from the harmonic vibrations at Γ and the Born charges, with the response to a field in r²SCAN", "program": "dft", "known_error": "In our tests of r²SCAN on 200 measured infrared and Raman lines of 41 crystals, half of the frequencies were within 1.6% and nine in ten within 7%, soft ones worst, but no intensity was compared with a measurement."}, "notes": ["By symmetry, the optical modes are 12A′ + 9A″, seen in both Raman and infrared spectra.", "Only a few kinds of bond are examined in naming a mode's motion, so it may also stretch others.", "The lines are at their harmonic, transverse frequencies, and a negative one is imaginary. Stability away from Γ wasn't calculated. Intensities are areas, averaged over directions and for a mole of the formula as it's written. A relative one has the largest as 100. Brackets give the direction of the field that is absorbed. Only the main shares of the kinetic energy are given.", "The remaining notes are on the crystal's structure and ground state.", "r²SCAN+rVV10 puts Cu's and Ag's filled d levels too high, so such a compound's gap is typically 0.6 to 1.1 eV too narrow, and can close."], "caution": "Some of these results are doubtful; see the notes after them.", "structure": {"cell": {"a": 8.206, "b": 10.021, "c": 6.418, "beta": 129.36}, "sites": [["Ag", "4b", 0, 0.2429, 0], ["Ba", "2a", 0.4862, 0, 0.4913], ["Ge", "2a", 0.9934, 0, 0.5122], ["Se", "2a", 0.6395, 0, 0.115], ["Se", "4b", 0.1517, 0.1939, 0.5046], ["S", "2a", 0.0217, 0, 0.8799]], "relaxed_in": "r²SCAN+rVV10", "starting_structure": "a calculated one from the Open Quantum Materials Database"}, "values": {"infrared_active_lines": 21, "strongest_line_cm-1": 377, "its_intensity_km_per_mol": 323, "total_intensity_km_per_mol": 1407, "highest_polar_longitudinal_frequency_cm-1": 393, "lines": [{"frequency_cm-1": -19, "symmetry": "A″ (∥ b)", "relative_intensity": 0, "raman_active": true, "kinetic_energy": "Ag 99%"}, {"frequency_cm-1": 35, "symmetry": "A″ (∥ b)", "relative_intensity": 0, "raman_active": true, "kinetic_energy": "Se 36%, Ag 33%, Ba 29%"}, {"frequency_cm-1": 38, "symmetry": "A′ (⊥ b)", "relative_intensity": 0, "raman_active": true, "kinetic_energy": "Ba 38%, Ag 30%, Se 26%"}, {"frequency_cm-1": 49, "symmetry": "A′ (⊥ b)", "relative_intensity": 1, "raman_active": true, "kinetic_energy": "Ag 62%, Ba 23%"}, {"frequency_cm-1": 75, "symmetry": "A″ (∥ b)", "relative_intensity": 0, "raman_active": true, "kinetic_energy": "Ag 59%, Se 25%"}, {"frequency_cm-1": 75, "symmetry": "A′ (⊥ b)", "relative_intensity": 2, "raman_active": true, "kinetic_energy": "Ag 68%"}, {"frequency_cm-1": 94, "symmetry": "A′ (⊥ b)", "relative_intensity": 24, "raman_active": true, "kinetic_energy": "Ba 42%, Se 25%"}, {"frequency_cm-1": 107, "symmetry": "A″ (∥ b)", "relative_intensity": 35, "raman_active": true, "kinetic_energy": "Ba 39%, Se 32%, Ag 21%"}, {"frequency_cm-1": 110, "symmetry": "A′ (⊥ b)", "relative_intensity": 36, "raman_active": true, "kinetic_energy": "Ba 36%, Se 24%, Ag 17%"}, {"frequency_cm-1": 120, "symmetry": "A′ (⊥ b)", "relative_intensity": 1, "raman_active": true, "kinetic_energy": "Se 81%"}, {"frequency_cm-1": 125, "symmetry": "A″ (∥ b)", "relative_intensity": 0, "raman_active": true, "kinetic_energy": "Se 47%, Ag 39%"}, {"frequency_cm-1": 137, "symmetry": "A′ (⊥ b)", "relative_intensity": 4, "raman_active": true, "kinetic_energy": "Se 43%, S 26%"}, {"frequency_cm-1": 145, "symmetry": "A″ (∥ b)", "relative_intensity": 8, "raman_active": true, "kinetic_energy": "Se 81%"}, {"frequency_cm-1": 147, "symmetry": "A″ (∥ b)", "relative_intensity": 0, "raman_active": true, "kinetic_energy": "Se 99%"}, {"frequency_cm-1": 170, "symmetry": "A′ (⊥ b)", "relative_intensity": 35, "raman_active": true, "kinetic_energy": "S 53%, Se 28%"}, {"frequency_cm-1": 175, "symmetry": "A′ (⊥ b)", "relative_intensity": 30, "raman_active": true, "kinetic_energy": "Se 65%, Ag 21%"}, {"frequency_cm-1": 230, "symmetry": "A′ (⊥ b)", "relative_intensity": 5, "raman_active": true, "kinetic_energy": "Se 75%, Ge 17%", "motion": "stretches Ge–Se"}, {"frequency_cm-1": 231, "symmetry": "A″ (∥ b)", "relative_intensity": 45, "raman_active": true, "kinetic_energy": "S 88%"}, {"frequency_cm-1": 275, "symmetry": "A′ (⊥ b)", "relative_intensity": 56, "raman_active": true, "kinetic_energy": "Ge 57%, Se 42%", "motion": "stretches Ge–Se"}, {"frequency_cm-1": 281, "symmetry": "A″ (∥ b)", "relative_intensity": 51, "raman_active": true, "kinetic_energy": "Ge 54%, Se 45%", "motion": "stretches Ge–Se"}, {"frequency_cm-1": 377, "symmetry": "A′ (⊥ b)", "relative_intensity": 100, "raman_active": true, "kinetic_energy": "S 73%, Ge 27%", "motion": "stretches Ge–S"}]}, "ground_state": {"method": "r²SCAN+rVV10", "program": "dft", "energy_above_hull_meV_per_atom": 8, "magnetic_order": "none"}, "notes_on_the_results": {"notes": ["The Born charges, as means over directions and each element's atoms, are 1.14 for Ag, 2.78 for Ba, 2.77 for Ge, −1.91 for Se and −2.10 for S. A line's dipole needn't follow from the mean Born charges, since their principal values run from 0.54 to 1.47 for Ag, from −2.47 to −1.52 for Se and from −2.84 to −1.72 for S.", "The lowest vibration at Γ, at 19i cm⁻¹, is too near zero to tell whether the crystal would distort."]}, "run_times": {"this_property": ["r²SCAN+rVV10 finite-difference Γ-point phonons with their ground state, 2 runs (8 atoms): 88 s (5×5×5 k-mesh) and 3.8 min (432 k-points) on 16 vCPUs (AMD EPYC).", "r²SCAN DFPT permittivity and Born charges with their ground state (8 atoms, 5×5×5 k-mesh, 7×7×7 k-mesh for the density and further k-points of its own for the field's response): 1.9 min on 16 vCPUs (Intel Xeon).", "Together these used 1.9 vCPU-hours."]}}